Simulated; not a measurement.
{"formula": "Y3AuO6", "space_group": "P-1", "property": "electric field gradients and quadrupole couplings", "method": {"name": "r²SCAN", "program": "dft", "known_error": "These runs use's own PAW data, which differ from the ground state's."}, "notes": ["The gradients are for atoms at rest. Vzz is the tensor's principal value of largest size. A coupling is the size of eQVzz/h, for the isotope's tabulated quadrupole moment Q (Stone, IAEA, INDC(NDS)-0833, 2021). A site's number counts its element's sites in the structure's order.", "Spin–orbit coupling is left out, which can move the gradients at and beside Au. In our tests it moved some heavy elements' by next to nothing, and Bi's in Bi₂Se₃ by over half.", "The remaining notes are on the crystal's structure and ground state.", "In our tests on compounds of Rh, Ir, Pd, Pt or Au with oxygen or a halogen, the gap in r²SCAN was typically 30 to 50% narrower than HSE06's, which may itself be too wide."], "values": {"sites": {"Y1": {"Vzz_1e21_V_per_m2": 14.6, "asymmetry": 0.09}, "Y2": {"Vzz_1e21_V_per_m2": -3.18, "asymmetry": 0.31}, "Au": {"Vzz_1e21_V_per_m2": 12.2, "asymmetry": 0.56, "Vzz_axis": "at 84° to its shortest bond (to O)", "isotope": "197Au", "quadrupole_coupling_size_MHz": 162, "highest_NQR_line_MHz": 85.1}, "O1": {"Vzz_1e21_V_per_m2": 12.8, "asymmetry": 0.12, "isotope": "17O", "quadrupole_coupling_size_MHz": 7.91, "highest_NQR_line_MHz": 2.37}, "O2": {"Vzz_1e21_V_per_m2": 12.7, "asymmetry": 0.21, "isotope": "17O", "quadrupole_coupling_size_MHz": 7.88, "highest_NQR_line_MHz": 2.34}, "O3": {"Vzz_1e21_V_per_m2": -1.63, "asymmetry": 0.48, "isotope": "17O", "quadrupole_coupling_size_MHz": 1.01, "highest_NQR_line_MHz": 0.29}}}, "structure": {"cell": {"a": 3.579, "b": 5.53, "c": 7.017, "alpha": 90.02, "beta": 102.73, "gamma": 91.22}, "sites": [["Y", "1a", 0, 0, 0], ["Y", "2i", 0.3888, 0.4694, 0.7357], ["Au", "1b", 0, 0, 0.5], ["O", "2i", 0.1274, 0.7985, 0.2879], ["O", "2i", 0.1641, 0.3135, 0.3931], ["O", "2i", 0.478, 0.7439, 0.9716]], "relaxed_in": "r²SCAN", "starting_structure": "a guess, made by putting other elements into another crystal's structure, and relaxing or resizing it with learned potentials"}, "ground_state": {"method": "r²SCAN", "program": "dft", "energy_above_hull_meV_per_atom": 0, "magnetic_order": "none"}, "notes_on_the_results": {"notes": ["By Löwdin's projections in the DFT code, Au's d orbitals hold 9.01 electrons, and dxy + dx²−y² − (dxz + dyz)/2 − dz² is −0.68, with z along the axis of Vzz. These counts move charge from anions to cations, so they compare only between sites with like neighbours, and to about 0.03 electron. A positive imbalance makes Vzz more positive, but uneven p orbitals, which aren't counted, often outweigh it.", "The gradient at Au is less sure than the known error says. Those of linear gold(I) were 11 to 38% too small, and those of square-planar gold(III) up to 1.9 mm/s off, most of all where the measured one is near zero."]}, "run_times": {"this_property": ["r²SCAN single point with electric field gradients (10 atoms, 330 k-points): 28 s on 4 vCPUs (Intel Xeon).", "r²SCAN single point (10 atoms, 330 k-points): 12 s on 16 vCPUs (AMD EPYC).", "Together these used 5.1 vCPU-minutes."]}}